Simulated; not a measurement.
{"material": "amorphous SiO₂/largely crystalline HfO₂ with an oxide layer of 50% Mg and 50% W, at 3.6×10¹⁴ cations/cm²", "family": "thinner and thicker dipole layers between amorphous silica and largely crystalline hafnia", "design": {"dopant": "Mg", "codopant": "W", "share": 50, "cations": 4}, "added_cations_1e14_per_cm2": {"Mg": 1.81, "W": 1.81}, "method": "Learned potentials made this structure. NEP89 quenched the two films, and PET-MAD relaxed them, and then, with every mass set to 25 u, melted the middle of the stack at 5000 K, held it at 3200 K for 4.5 ps, cooled it to 1400 K in 9 ps and then to 100 K, and relaxed it. r²SCAN at 500 eV (PAW, Γ point, dipole correction) then relaxed it for up to 12 steps, towards 0.12 eV/Å. Atoms tagged 0 stayed where the potentials put them, and those tagged 2 moved as one body. The undoped stacks' and crystalline oxides' values were calculated beforehand in the DFT code, with the same PAW files. A threshold shift is the vacuum step of a blank, which is the same stack with a layer of HfO₂, less this stack's. The blank's layer has as many cations as this one. What HSE06 adds to the blank is taken from a blank with eight. No cell was tested for whether bonds still join the silica to the hafnia.", "check_against_measurements": "At this dose the method failed its check. With La, Al and Y, mean shifts from the blank were 0.165 V off, where predicting no shift gives 0.166, though the three came out in the measured order. From the stack with no layer, which wasn't the check's zero, they were 0.05 V off. The measured values were interpolated or scaled from other doses, and the other elements and quantities are unchecked at this one. Measured with Mg alone, in other stacks: −0.2 V (Ritzenthaler et al., ICICDT 2015) and −0.5 V (Sato et al., VLSI Symposium 2008), both at unknown doses. No measured shift was compared for W.", "limits": "There is no silicon channel, gate metal or fixed charge, and the layer was put at the interface by hand. The potentials have no explicit long-range electrostatics. PET-MAD's energies favour large dipoles more than r²SCAN's do, so it probably exaggerates differences between layers. The slab's free faces can set its gap. The melt's height is fixed by an assumed volume for each oxide, which the added thickness mostly repeats.", "note": "This is one small glass. Its step scatters from glass to glass by 0.6 to 1.2 V, depending on the layer, so only the mean of many is a prediction. A state's shares are as the DFT code divides it among the atoms, and another division would give other shares.", "zero_of_the_shifts": "The blank only adds HfO₂ to HfO₂, which should shift nothing, yet its vacuum step lies 0.21 ± 0.05 V from that of the stack with no layer, for an unknown cause. So the zero of these shifts is unsure by about that much, and those from the blank were mostly more negative than the measured ones.", "threshold_shift_of_all_cells_V": {"mean": -0.209, "standard_error": 0.069, "cells": 128, "mean_from_the_stack_with_no_layer": 0.004}, "r2SCAN": {"vacuum_step_hafnia_less_silica_eV": -2.52, "slab_gap_eV": 2.254, "highest_filled_state_shares": {"O": 0.96, "Si": 0.04, "Hf": 0.0, "W": 0.0, "Mg": 0.0}, "lowest_empty_state_shares": {"O": 0.37, "Si": 0.0, "Hf": 0.05, "W": 0.58, "Mg": 0.0}, "threshold_shift_V": 0.529, "largest_force_left_eV_per_angstrom": 0.357, "dopants": {"Mg": {"effective_coordination_number": 3.09, "oxygen_bond_angstrom": 1.965, "share_of_its_oxygens_on_Si": 0.14, "share_of_its_oxygens_on_Hf": 0.71}, "W": {"effective_coordination_number": 4.21, "oxygen_bond_angstrom": 1.814, "share_of_its_oxygens_on_Si": 0.12, "share_of_its_oxygens_on_Hf": 0.5}}, "Si_O_Si_bridges": 47, "oxygens_on_one_Si": 3, "O_O_bonds": 0}, "structure_from_the_learned_potentials": {"cell_angstrom": [10.5, 10.5, 28.0], "elements": "O O O Si O Si O Si O O O Si Si O Si O Si O O Si O O O Si Si O O O Si Si O Si O Si O Si O Si O Si O O Si O Si O O O O Si O O O O O O O O O O Si O Si O Si O O O O O Si O Hf Hf O Hf O O O O O O Hf O Hf Hf O Hf O Hf O O O O O Hf Hf Hf O O Hf O Hf O O O O Hf Hf O O O Hf O O O Hf O O Hf O O O Hf O O O O O O Hf O Hf O O O Hf O O Hf O O Hf O O W Mg O O O O Mg O O O W", "tags": "111010011010001111101001000000111001010101100100101101010011110010001110222112122122121111221112111212121121212122121122212221212111212212121221111111111111", "positions_angstrom": [[2.802, 5.562, 9.858], [4.856, 10.322, 12.474], [4.644, 0.397, 9.911], [3.048, 6.274, 8.496], [5.671, 5.735, 9.793], [3.704, 4.766, 6.03], [3.866, 1.414, 7.541], [4.541, 8.79, 12.856], [0.342, 8.827, 12.219], [5.513, 8.206, 5.416], [7.599, 6.282, 11.464], [8.765, 9.824, 6.348], [5.03, 0.634, 8.358], [2.208, 0.648, 5.592], [1.685, 8.203, 11.524], [5.669, 7.832, 12.209], [5.634, 7.165, 9.018], [8.226, 8.707, 11.835], [8.579, 1.48, 9.795], [8.962, 6.721, 6.54], [6.041, 4.202, 11.871], [8.94, 5.704, 7.819], [10.147, 10.12, 5.504], [2.216, 5.145, 11.262], [7.987, 1.631, 8.335], [7.657, 6.452, 5.569], [0.04, 3.918, 8.976], [5.44, 9.821, 7.466], [5.764, 9.775, 5.859], [8.961, 4.293, 8.616], [3.043, 8.434, 12.365], [7.022, 7.786, 11.358], [0.911, 1.299, 9.674], [3.611, 1.467, 5.94], [2.461, 5.691, 5.427], [4.62, 3.705, 12.537], [8.666, 0.412, 7.538], [8.414, 1.679, 11.445], [1.766, 6.825, 7.674], [0.846, 10.149, 9.254], [6.324, 6.992, 7.613], [7.912, 4.316, 9.864], [5.19, 0.966, 11.362], [6.371, 1.542, 8.408], [6.106, 6.777, 6.008], [9.265, 0.436, 12.111], [8.414, 3.063, 7.686], [5.112, 5.533, 5.604], [1.84, 9.094, 10.115], [1.471, 6.856, 6.065], [6.534, 8.208, 9.86], [9.909, 9.593, 9.856], [4.819, 0.511, 5.264], [10.147, 4.566, 15.291], [8.879, 8.308, 6.944], [6.772, 1.247, 11.356], [3.632, 4.993, 7.651], [3.628, 3.132, 5.618], [1.43, 6.562, 11.615], [9.681, 2.804, 11.374], [9.575, 9.514, 11.453], [7.308, 5.653, 16.936], [1.202, 9.896, 6.01], [1.726, 8.403, 5.531], [6.794, 5.069, 10.753], [1.096, 9.805, 7.615], [4.09, 7.516, 8.694], [7.354, 10.024, 5.532], [7.911, 2.31, 13.112], [4.334, 2.29, 11.763], [0.371, 2.834, 10.246], [10.402, 6.494, 5.798], [4.097, 9.448, 22.302], [9.354, 9.443, 22.314], [5.244, 0.695, 22.736], [3.272, 9.414, 18.614], [7.234, 2.558, 16.937], [0.318, 2.443, 20.918], [9.584, 7.776, 18.836], [5.57, 5.947, 20.917], [5.24, 4.198, 22.732], [2.209, 7.722, 15.813], [4.093, 5.944, 22.302], [8.1, 2.443, 20.731], [5.722, 0.62, 17.216], [1.435, 0.695, 21.2], [9.696, 6.216, 16.987], [0.752, 7.758, 17.301], [1.749, 9.62, 17.373], [0.477, 4.186, 17.323], [0.321, 9.445, 20.919], [8.095, 5.946, 20.731], [1.622, 0.995, 19.013], [2.069, 2.906, 16.798], [9.416, 0.548, 18.857], [1.43, 7.694, 21.196], [5.79, 4.196, 17.422], [3.122, 2.477, 18.58], [7.036, 7.675, 19.084], [2.804, 0.7, 22.675], [0.327, 0.581, 17.503], [10.497, 7.689, 22.729], [8.392, 6.134, 18.702], [5.24, 7.695, 22.733], [6.956, 4.145, 19.073], [6.902, 0.735, 18.97], [8.058, 0.695, 22.693], [4.081, 7.647, 16.07], [4.094, 2.444, 22.304], [4.23, 0.72, 18.749], [2.843, 5.941, 20.713], [4.449, 9.582, 16.865], [1.431, 4.193, 21.197], [2.849, 9.456, 20.714], [4.69, 3.531, 14.122], [5.575, 9.448, 20.923], [8.416, 2.448, 18.627], [9.972, 2.365, 17.185], [2.8, 4.196, 22.67], [9.352, 2.44, 22.314], [0.315, 5.942, 20.914], [1.671, 5.819, 17.265], [8.055, 7.696, 22.688], [6.685, 4.196, 21.213], [10.497, 4.192, 22.732], [6.136, 1.126, 15.051], [2.847, 2.443, 20.714], [4.657, 2.528, 16.974], [2.801, 7.697, 22.665], [9.833, 9.318, 16.805], [8.232, 9.328, 18.586], [1.698, 4.083, 19.085], [9.349, 5.941, 22.313], [7.189, 9.671, 16.873], [8.054, 4.194, 22.687], [8.104, 9.453, 20.732], [3.107, 5.854, 18.639], [0.001, 0.692, 22.734], [4.134, 7.555, 18.242], [6.689, 0.696, 21.217], [9.453, 4.279, 18.709], [5.574, 2.445, 20.924], [6.684, 7.696, 21.214], [4.306, 4.212, 18.858], [1.775, 7.68, 19.072], [8.628, 5.541, 15.501], [8.442, 9.334, 15.39], [4.384, 5.495, 16.562], [4.725, 8.414, 14.414], [1.483, 3.71, 11.077], [3.439, 4.825, 12.278], [3.544, 3.563, 15.591], [7.574, 4.14, 14.9], [8.507, 7.12, 14.712], [8.811, 0.881, 15.181], [7.586, 2.115, 14.835]]}, "structure_after_r2SCAN": {"cell_angstrom": [10.5, 10.5, 28.0], "elements": "O O O Si O Si O Si O O O Si Si O Si O Si O O Si O O O Si Si O O O Si Si O Si O Si O Si O Si O Si O O Si O Si O O O O Si O O O O O O O O O O Si O Si O Si O O O O O Si O Hf Hf O Hf O O O O O O Hf O Hf Hf O Hf O Hf O O O O O Hf Hf Hf O O Hf O Hf O O O O Hf Hf O O O Hf O O O Hf O O Hf O O O Hf O O O O O O Hf O Hf O O O Hf O O Hf O O Hf O O W Mg O O O O Mg O O O W", "tags": "111010011010001111101001000000111001010101100100101101010011110010001110222112122122121111221112111212121121212122121122212221212111212212121221111111111111", "positions_angstrom": [[2.795, 5.593, 9.869], [4.934, 10.48, 12.476], [4.664, 0.488, 9.934], [3.048, 6.274, 8.496], [5.692, 5.788, 9.807], [3.704, 4.766, 6.03], [3.866, 1.414, 7.541], [4.632, 8.949, 12.838], [0.415, 8.968, 12.242], [5.513, 8.206, 5.416], [7.647, 6.376, 11.42], [8.765, 9.824, 6.348], [5.03, 0.634, 8.358], [2.208, 0.648, 5.592], [1.759, 8.321, 11.553], [5.724, 7.951, 12.198], [5.638, 7.201, 9.008], [8.276, 8.794, 11.756], [8.597, 1.486, 9.79], [8.962, 6.721, 6.54], [6.096, 4.32, 11.889], [8.94, 5.704, 7.819], [10.147, 10.12, 5.504], [2.248, 5.23, 11.298], [7.987, 1.631, 8.335], [7.657, 6.452, 5.569], [0.04, 3.918, 8.976], [5.44, 9.821, 7.466], [5.764, 9.775, 5.859], [8.961, 4.293, 8.616], [3.114, 8.581, 12.411], [7.064, 7.876, 11.312], [0.986, 1.359, 9.673], [3.611, 1.467, 5.94], [2.461, 5.691, 5.427], [4.686, 3.838, 12.557], [8.666, 0.412, 7.538], [8.452, 1.762, 11.411], [1.766, 6.825, 7.674], [0.906, 10.205, 9.249], [6.324, 6.992, 7.613], [7.935, 4.334, 9.884], [5.227, 1.113, 11.354], [6.371, 1.542, 8.408], [6.106, 6.777, 6.008], [9.237, 0.518, 12.178], [8.414, 3.063, 7.686], [5.112, 5.533, 5.604], [1.907, 9.172, 10.124], [1.471, 6.856, 6.065], [6.533, 8.273, 9.824], [9.975, 9.695, 9.884], [4.819, 0.511, 5.264], [10.603, 5.246, 15.577], [8.879, 8.308, 6.944], [6.801, 1.437, 11.39], [3.632, 4.993, 7.651], [3.628, 3.132, 5.618], [1.517, 6.679, 11.665], [9.742, 2.834, 11.352], [9.624, 9.616, 11.472], [7.664, 6.261, 17.022], [1.202, 9.896, 6.01], [1.726, 8.403, 5.531], [6.842, 5.148, 10.745], [1.096, 9.805, 7.615], [4.09, 7.516, 8.694], [7.354, 10.024, 5.532], [7.983, 2.636, 13.06], [4.369, 2.427, 11.79], [0.441, 2.888, 10.24], [10.402, 6.494, 5.798], [4.616, 10.129, 22.467], [9.873, 10.124, 22.479], [5.762, 1.376, 22.901], [3.82, 9.96, 18.768], [7.577, 3.187, 17.19], [0.836, 3.124, 21.082], [10.092, 8.458, 19.032], [6.088, 6.628, 21.082], [5.759, 4.879, 22.896], [2.696, 8.354, 16.113], [4.612, 6.626, 22.466], [8.618, 3.124, 20.896], [6.202, 1.27, 17.397], [1.954, 1.376, 21.364], [9.887, 7.23, 16.97], [1.168, 8.467, 17.485], [2.249, 10.294, 17.64], [0.952, 4.726, 17.478], [0.839, 10.126, 21.084], [8.614, 6.628, 20.895], [2.093, 1.718, 19.239], [2.448, 3.348, 16.997], [9.942, 1.239, 19.047], [1.948, 8.375, 21.36], [6.21, 4.824, 17.621], [3.621, 3.09, 18.778], [7.531, 8.382, 19.232], [3.322, 1.381, 22.839], [0.882, 1.321, 17.696], [11.016, 8.37, 22.894], [8.815, 6.833, 18.794], [5.758, 8.376, 22.897], [7.433, 4.87, 19.243], [7.402, 1.396, 19.169], [8.577, 1.376, 22.857], [4.562, 8.201, 16.22], [4.613, 3.126, 22.468], [4.707, 1.316, 18.907], [3.361, 6.623, 20.877], [4.99, 10.128, 17.022], [1.95, 4.874, 21.361], [3.367, 10.137, 20.879], [4.861, 3.733, 14.144], [6.094, 10.129, 21.087], [8.845, 3.112, 18.768], [10.336, 3.001, 17.343], [3.319, 4.877, 22.835], [9.87, 3.122, 22.478], [0.834, 6.623, 21.078], [1.897, 6.491, 17.511], [8.573, 8.377, 22.852], [7.204, 4.877, 21.378], [11.015, 4.873, 22.896], [6.538, 1.69, 15.294], [3.366, 3.124, 20.878], [5.057, 3.158, 17.16], [3.319, 8.378, 22.829], [10.356, 10.107, 16.948], [8.778, 10.034, 18.763], [2.188, 4.708, 19.234], [9.868, 6.622, 22.478], [7.727, 10.399, 17.059], [8.572, 4.875, 22.852], [8.622, 10.134, 20.896], [3.489, 6.487, 18.778], [0.52, 1.373, 22.899], [4.661, 8.087, 18.426], [7.208, 1.377, 21.381], [9.909, 5.016, 18.758], [6.093, 3.126, 21.088], [7.203, 8.377, 21.379], [4.756, 4.87, 19.056], [2.299, 8.333, 19.242], [9.033, 6.159, 15.617], [8.977, 10.336, 15.593], [4.696, 6.024, 16.693], [4.915, 8.706, 14.41], [1.499, 3.799, 11.113], [3.473, 4.92, 12.314], [3.945, 4.048, 15.731], [8.007, 4.65, 14.987], [8.895, 7.438, 14.473], [9.269, 1.744, 15.2], [7.878, 2.756, 14.784]]}, "run_times": ["melt and quench of 2 cells with the learned potential PET-MAD, 64 runs (156 atoms): 2,168 to 6,032 s each on 4 vCPUs (AMD EPYC, Intel Xeon).", "r²SCAN relaxation, 128 runs (156 atoms): 76 to 901 s each on 16 vCPUs (AMD EPYC, Intel Xeon).", "HSE06 single point, 4 runs (156 atoms): 387 to 695 s each on 16 vCPUs (AMD EPYC)."]}